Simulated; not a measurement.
{"formula": "LuBi3O6", "space_group": "R-3", "property": "point defect", "of": {"defect": "Lu on Bi's site"}, "method": {"name": "r²SCAN supercell at one k-point, searched from several starting structures in PBEsol, corrected for its size, and set against HSE06's band edges", "program": "VASP 6.6.1, with our DFT code for the band edges and the permittivity, and pydefect 0.10.1 for the correction", "known_error": "This sort of defect wasn't checked systematically, but donors' levels deeper than 0.1 eV were 0.4 eV from measured ones on average, and anion vacancies' 0.6 eV; formation energies were 0.5 eV off for Schottky and Frenkel pairs, nearly all in halides, and a like calculation of neutral oxygen vacancies was 0.8 eV off."}, "notes": ["Charges from +2 to −2 were calculated, in a supercell of 60 atoms whose images lie 10.3 Å apart. There, at one mean-value k-point, away from Γ, VASP relaxed 17 defect structures with PBEsol, and then, with r²SCAN, the best at each charge that the defect held. A relaxation stops, often at its first step in the second functional, once it is predicted to gain under 4 meV more in the first or 8 meV in the second, and that gain is counted. One that runs out of steps may have up to 50 meV left. The size correction (after Kumagai and Oba) uses a static permittivity of 19 to 41 by axis.", "The band edges are HSE06's, by our DFT code, 3.5 eV apart. Aligned by the mean electrostatic potential, HSE06's valence-band top lies 0.50 eV below r²SCAN's, and its conduction-band bottom 0.21 eV above r²SCAN's, whose gap is 2.75 eV with the supercell's settings. These values leave out spin–orbit coupling, which narrows the ground state's gap by 0.25 eV. Unless it is said below, a deep level stays put while those edges move, so its depth changes by that edge's shift.", "An electron that might trap itself beside it wasn't sought. This Lu has no valence electron left to give once the defect's charge is 0, so at +2 the further holes are on the host's atoms. Only the nearest neighbours are listed, so longer bonds may be left out.", "The remaining notes are on the crystal's structure and ground state.", "With spin–orbit coupling a gap in r²SCAN is usually too narrow, so it needn't be nearer the real one than the gap without."], "caution": "Some of these results are doubtful; see the notes after them.", "structure": {"cell": {"a": 10.336, "c": 10.951}, "sites": [["Lu", "3a", 0, 0, 0], ["Lu", "3b", 0, 0, 0.5], ["Bi", "18f", 0.0494, 0.257, 0.2058], ["O", "18f", 0.021, 0.1737, 0.869], ["O", "18f", 0.0526, 0.202, 0.3921]], "relaxed_in": "r²SCAN", "starting_structure": "a calculated one from the Materials Project"}, "values": {"stable_charges": null, "transition_levels": null, "formation_energy_with_fermi_level_at_valence_band_top_eV": null, "formation_energy_with_fermi_level_in_mid_gap_eV": null}, "ground_state": {"method": "r²SCAN", "program": "our DFT code", "energy_above_hull_meV_per_atom": 67, "magnetic_order": "none"}, "notes_on_the_results": {"notes": ["The defect's levels aren't settled, since at a charge of +2 the whole cell rearranged. Started from the same rearrangement, the perfect supercell gains nothing that matters in PBEsol, so the rearrangement is the defect's own, and reaches too far for this cell.", "The study goes on without counting those runs of the defect, so none of the numbers below is settled. As the Fermi level rises through the gap, the defect's charge goes from +2 to 0, then −2. (+2/0) isn't settled: at a charge of +1, its electron might trap itself in so polar a crystal, and no distortion that would trap it was calculated. Whatever that state's energy, the charges +2 and 0 cross 0.71 eV above the valence-band top and 2.74 eV below the conduction-band bottom. The charge of 0 may not be stable at all, since the state at a charge of +1 may lie lower. (0/−2) lies 2.86 eV above the valence-band top and 0.60 eV below the conduction-band bottom. It takes more than one electron at once (negative U), and there the charge −1 lies 0.24 eV higher.", "At a charge of 0, it has 6 O at 2.15 to 2.43 Å, where Bi had 4 O at 2.12 to 2.43 Å. At a charge of +2, it has 6 O at 2.17 to 2.47 Å, where Bi had 4 O at 2.12 to 2.43 Å. At a charge of −2, it has 6 O at 2.20 to 2.38 Å, where Bi had 4 O at 2.12 to 2.43 Å.", "Formation energy, not settled: 0.34 eV with the Fermi level in mid-gap (−1.09 eV at the valence-band top and −0.86 eV at the conduction-band bottom), under the conditions of growth that favour the defect most, with chemical potentials, counted from the elements at 0 K, of −8.00 eV for Lu and −1.56 eV for Bi, in equilibrium with solid Bi₂O₃ from the Materials Project and solid Lu₂O₃ from the Materials Project. Where the energy is below zero, the defect would form until it had moved the Fermi level. These energies put the crystal 67 meV per atom above its competing phases of other formulas, so it is taken as level with them, which narrows the chemical potentials' range or fixes them.", "At a charge of −2 the defect can capture a hole from the valence-band top, which frees 2.61 eV. Its luminescence isn't settled, since its levels aren't, so these numbers are only for information. The atoms then move, by 6.4 amu^½ Å in mass-weighted distance, and give 0.74 eV to phonons, so the emission peaks at 1.88 eV. Of that relaxation, 0.16 eV is the correction for the cell's size, mostly for the ions' polarisation beyond it. The motion and its forces are only those within the cell. By the forces that set off that motion, the phonons' mean energy is 38 meV, and so the Huang–Rhys factor is 19. That makes the band 0.40 eV wide at half its height in the cold, and 0.50 eV at 300 K. The two states' parabolas cross 1.2 eV up, which is the classical barrier to capture without light. Any error in HSE06's gap passes into these energies. This capture is at the level (−1/−2), 2.61 eV above the valence-band top and 0.84 eV below the conduction-band bottom. That isn't among the levels above, since the state at a charge of −1 misses being stable by 0.24 eV where it comes nearest. In that state, with one unpaired electron and 57% of the atoms' spin on one Bi, it has 6 O at 2.21 to 2.36 Å, where Bi had 4 O at 2.12 to 2.43 Å.", "At a charge of +2 at least one starting structure didn't settle, or rearranged the whole cell, and is left out.", "These further numbers aren't settled. Another state at a charge of +2 isn't counted, since the whole cell rearranged. If it is counted, then by r²SCAN's own states, at +2, 0, −1 and −2, (+2/0) lies 1.02 eV above the valence-band top. At a charge of +1 the search for a trapped hole found one that is bound by 0.79 eV, but only 24% of it lies on its leading atom. The distortion that traps the hole costs 0.58 eV, so that its light would peak at 2.08 eV. With a calculated band mass of 1.2 free-electron masses, a hydrogen-like model would bind the electron at a charge of +1 by roughly 0.066 eV.", "The remaining notes are on the crystal's structure and ground state.", "Without spin–orbit coupling, a wide gap in r²SCAN of an oxide of Bi is typically within about 10% of the measured edge of absorption."]}, "run_times": {"this_property": ["Our DFT code, r²SCAN single point (20 atoms, 54 k-points): 15 s on 4 vCPUs (AMD EPYC).", "Our DFT code, HSE06 single point with band energies (20 atoms, 54 k-points, bands at 1 k-point): 2.3 min on 16 vCPUs (AMD EPYC).", "Our DFT code, r²SCAN single point with band energies (20 atoms, 54 k-points, bands at 4 k-points): 6 s on 4 vCPUs (AMD EPYC 9R45).", "Our DFT code, r²SCAN DFPT Γ-point phonons, permittivity and Born charges with their ground state (20 atoms, 54 k-points, further k-points of its own for the field's response): 3.7 min on 4 vCPUs (Intel Xeon 6975P-C).", "pydefect, finite-size charge corrections, 26 runs: 2 to 4 s each on 4 vCPUs (AMD EPYC), summing to 63 s.", "Its runs, timed or not, include those on the perfect crystal, and any on an element, but not those behind its hull of competing phases."]}}